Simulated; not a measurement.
{"formula": "Ba3Pb2(BO3)3Br", "space_group": "C222_1", "property": "dielectric response", "method": {"name": "r²SCAN perturbation theory, at 0 K", "program": "dft", "known_error": "In our tests of r²SCAN on salts of Pb or Bi, without spin–orbit coupling, the static permittivity was typically 17% from the measured one and up to 68% (12 crystals), and no electronic permittivity under 10 was compared with a measurement."}, "notes": ["The indices and the reflectance, at normal incidence, hold well below the gap and above the vibrations, and the polarisability is by Clausius and Mossotti's relation. A single permittivity is a mean over directions, and the single index and the reflectance follow from the mean electronic permittivity. The principal indices are listed lowest first, and the birefringence is their spread.", "Tensors have x along a and y in the plane of a and b, and a Born tensor is that of the atom at its site's listed position, with a row for each direction of the field. An element's sites are numbered in the structure's order.", "The listed frequencies are harmonic, at Γ and transverse, with each degenerate set given once. Stability away from Γ wasn't calculated.", "The static permittivity is for a cell that keeps its shape, so it leaves out any part from a piezoelectric strain.", "The remaining notes are on the crystal's structure and ground state.", "The gap in r²SCAN is typically 20 to 30% too narrow, by our tests.", "With spin–orbit coupling a gap in r²SCAN is usually too narrow, so it needn't be nearer the real one than the gap without."], "values": {"static_permittivity": 15.5, "electronic_permittivity": 3.68, "ionic_permittivity": 11.8, "refractive_index": 1.92, "principal_refractive_indices": [1.915, 1.917, 1.925], "birefringence": 0.01, "reflectance_below_the_gap": 0.099, "electronic_polarisability_Å3_per_formula_unit": 34.3, "static_permittivity_tensor": [[11.7, 0, 0], [0, 20.3, 0], [0, 0, 14.3]], "electronic_permittivity_tensor": [[3.67, 0, 0], [0, 3.67, 0], [0, 0, 3.71]], "born_charges_e": [{"site": "Ba1", "mean": 2.8, "tensor": [[2.86, 0, 0], [0, 2.89, 0.38], [0, 0.47, 2.66]]}, {"site": "Ba2", "mean": 2.82, "tensor": [[2.78, 0, -0.16], [0, 2.74, 0], [0, 0, 2.94]]}, {"site": "Ba3", "mean": 2.73, "tensor": [[2.83, 0, -0.39], [0, 2.46, 0], [-0.33, 0, 2.89]]}, {"site": "Pb", "mean": 3.01, "tensor": [[3.0, 0, -0.08], [0.06, 2.86, -0.26], [0.1, -0.06, 3.16]]}, {"site": "B1", "mean": 1.91, "tensor": [[2.83, 0, 0], [0, 0.69, 0.91], [0, 0.2, 2.21]]}, {"site": "B2", "mean": 2.1, "tensor": [[2.18, -0.01, -0.89], [-0.11, 2.64, -1.09], [-1.17, -1.31, 1.49]]}, {"site": "O1", "mean": -2.07, "tensor": [[-3.11, 0, 0], [0, -1.51, -0.27], [0, -0.05, -1.6]]}, {"site": "O2", "mean": -2.28, "tensor": [[-1.71, -0.37, 0.64], [-0.37, -2.02, 0.92], [0.67, 0.81, -3.09]]}, {"site": "O3", "mean": -2.09, "tensor": [[-2.29, -0.11, 0.17], [-0.02, -2.49, 0.63], [0.21, 0.85, -1.49]]}, {"site": "O4", "mean": -2.05, "tensor": [[-2.33, 0.36, -0.42], [0.12, -2.26, -0.14], [-0.61, -0.15, -1.55]]}, {"site": "O5", "mean": -2.03, "tensor": [[-2.25, 0.42, 0.28], [0.57, -1.7, -0.27], [0.08, 0.02, -2.15]]}, {"site": "Br", "mean": -1.52, "tensor": [[-1.37, 0, -0.49], [0, -1.34, 0], [-0.46, 0, -1.84]]}], "infrared_active_frequencies_cm-1": [42, 43, 49, 52, 55, 55, 59, 60, 66, 69, 72, 73, 74, 77, 80, 89, 93, 96, 97, 108, 111, 114, 115, 122, 123, 128, 129, 138, 143, 144, 155, 155, 162, 166, 168, 173, 178, 185, 185, 194, 198, 202, 207, 214, 215, 221, 230, 234, 267, 267, 272, 278, 325, 329, 559, 559, 561, 567, 570, 581, 599, 600, 602, 736, 743, 745, 754, 756, 889, 921, 921, 923, 1183, 1184, 1217, 1226, 1239, 1240, 1264, 1264, 1274], "permittivity_that_each_adds": [0.97, 0.58, 1.39, 0.04, 0.03, 0.02, 0.01, 0.1, 0.21, 0.05, 0.13, 0.42, 0.13, 0.01, 0.0, 0.04, 0.07, 0.06, 0.23, 0.02, 0.15, 0.04, 0.22, 0.65, 0.01, 0.09, 0.23, 0.08, 0.43, 0.06, 0.65, 1.49, 0.0, 0.05, 0.05, 0.66, 0.04, 0.48, 0.11, 0.0, 0.03, 0.15, 0.11, 0.29, 0.03, 0.0, 0.17, 0.06, 0.09, 0.02, 0.01, 0.25, 0.06, 0.13, 0.0, 0.0, 0.0, 0.01, 0.01, 0.0, 0.0, 0.01, 0.01, 0.02, 0.0, 0.0, 0.0, 0.03, 0.0, 0.0, 0.0, 0.0, 0.04, 0.02, 0.07, 0.05, 0.0, 0.06, 0.06, 0.02, 0.01], "other_optical_frequencies_cm-1": [42, 60, 63, 72, 86, 100, 118, 137, 179, 191, 199, 212, 237, 287, 300, 561, 572, 612, 736, 892, 923, 1218, 1229, 1253], "highest_polar_longitudinal_frequency_cm-1": 1311}, "structure": {"cell": {"a": 10.576, "b": 14.161, "c": 8.139}, "sites": [["Ba", "4a", 0.2399, 0, 0], ["Ba", "4b", 0, 0.3481, 0.25], ["Ba", "4b", 0, 0.6485, 0.25], ["Pb", "8c", 0.1521, 0.1185, 0.4157], ["B", "4a", 0.619, 0, 0], ["B", "8c", 0.2121, 0.2179, 0.0422], ["O", "4a", 0.489, 0, 0], ["O", "8c", 0.139, 0.1622, 0.1439], ["O", "8c", 0.1636, 0.3033, 0.9892], ["O", "8c", 0.169, 0.3103, 0.4937], ["O", "8c", 0.1823, 0.4937, 0.8503], ["Br", "4b", 0, 0.9126, 0.25]], "relaxed_in": "r²SCAN", "starting_structure": "a calculated one from the Materials Project"}, "ground_state": {"method": "r²SCAN", "program": "dft", "energy_above_hull_meV_per_atom": 0, "magnetic_order": "none"}, "notes_on_the_results": {"notes": ["Of the 11.8 that the ions add to the mean permittivity, 1.49 comes from the vibration at 155 cm⁻¹ (kinetic energy 65% O and 27% Ba), 1.39 from that at 49 cm⁻¹ (35% Br, 30% Pb and 27% Ba) and 0.97 from that at 42 cm⁻¹ (48% Ba, 24% Pb and 23% Br). The polar vibrations' mean frequency, weighted by what each adds and taken over inverse squares, is 77 cm⁻¹.", "The lowest optical vibration's kinetic energy is 48% Ba, 24% Pb and 23% Br, and the highest one's 73% B and 27% O."]}, "run_times": {"this_property": ["r²SCAN DFPT Γ-point phonons, permittivity and Born charges with their ground state (36 atoms, 3×3×3 k-mesh, further k-points of its own for the field's response): 5.1 min on 16 vCPUs (Intel Xeon)."]}}